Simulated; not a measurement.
{"formula": "SrAg9Sn2", "space_group": "R-3m", "property": "plasma frequency and Fermi velocity", "method": {"name": "r²SCAN", "program": "The DFT code and BoltzTraP2 26.3.1", "known_error": "In our tests on 28 metals, its plasma frequencies missed the measured ones by 13% in the median and were mostly too high, most of all in the magnets Fe and FeSn, at 1.7 and 2.6 times the measured."}, "notes": ["BoltzTraP2 interpolated the bands from 1794 irreducible k-points. The sums over the Fermi surface are at 300 K, without spin–orbit coupling. The plasma frequency is Drude's, unscreened. All electrons are taken to have one mean free path λ, which isn't calculated. Correlations that make electrons heavier are left out."], "values": {"plasma_frequency_eV": 4.1, "rms_fermi_velocity_1e5_m_per_s": 6.85, "resistivity_times_mean_free_path_1e-16_ohm_m2": 21.5, "lowest_plasma_frequency_eV": 3.9, "highest_plasma_frequency_eV": 4.48, "resistivity_times_mean_free_path_along_best_axis_1e-16_ohm_m2": 18.0, "resistivity_times_mean_free_path_along_worst_axis_1e-16_ohm_m2": 23.7}, "structure": {"cell": {"a": 5.637, "c": 27.194}, "sites": [["Sr", "3a", 0, 0, 0], ["Ag", "3b", 0, 0, 0.5], ["Ag", "6c", 0, 0, 0.3342], ["Ag", "18h", 0.1643, 0.8357, 0.2481], ["Sn", "6c", 0, 0, 0.1455]], "relaxed_in": "r²SCAN", "starting_structure": "a calculated one from the Alexandria database"}, "ground_state": {"method": "r²SCAN", "program": "dft", "energy_above_hull_meV_per_atom": 105, "magnetic_order": "none"}, "notes_on_the_results": {"notes": ["The plasma frequency is 3.90 eV in the ab plane and 4.48 along c, with a root mean square of 4.10. On their own k-mesh, these sums have 0.28 states per eV and atom at the Fermi level.", "The resistivity times λ is 23.7 × 10⁻¹⁶ Ω m² in the ab plane and 18.0 along c, with a harmonic mean of 21.5."]}, "run_times": {"this_property": ["r²SCAN single point with band energies (12 atoms, 196 k-points, bands at 40 k-points): 14 s on 4 vCPUs (AMD EPYC).", "r²SCAN single point with band energies, 10 runs (12 atoms, 196 k-points): from 19 s (bands at 98 k-points) to 69 s (bands at 320 k-points) on 16 vCPUs (Intel Xeon), summing to 6.3 min.", "BoltzTraP2, band interpolation and Boltzmann transport, 5 runs (12 atoms, 5 bands): from 6 s (40 irreducible k-points) to 21 s (1,794 irreducible k-points) on 4 vCPUs (Intel Xeon), summing to 57 s.", "Together these used 1.8 vCPU-hours."]}}